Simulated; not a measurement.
{"formula": "HoIrIn", "space_group": "P-62m", "property": "Bader charges", "method": {"name": "r²SCAN, with Bader's analysis of the density", "program": "our DFT code", "known_error": "In our tests on ten compounds of lanthanides with 4f in the core, our DFT code's charge on the lanthanide was 0.03 to 0.08 e higher than VASP's, and no other element's differed by more."}, "notes": ["Sites are numbered by element in the order of the structure's list, and are given only where an element's atoms differ by 0.05 e or more.", "A Bader charge is not an oxidation state: in a salt it's usually smaller, and in an alloy it also counts how the atoms share the space.", "Our own script averages the atoms' charges, and gives any maximum of the density on a bond between two like atoms of a non-metal or metalloid to those atoms.", "Electrons between the atoms, as in an electride, count as an atom's unless the density has a maximum there.", "The values leave out spin–orbit coupling.", "The remaining notes are on the crystal's structure and ground state.", "Ho is calculated as trivalent, with its 4f electrons held in the core, so their moment and levels are left out. Its PAW file is pslibrary's, regenerated with an added f projector that was set by agreement with VASP.", "The ground state's values with spin–orbit coupling are our DFT code's without it, plus the changes that VASP finds in r²SCAN, since our DFT code can't add it with our PAW files that hold 4f electrons in the core."], "structure": {"cell": {"a": 7.432, "c": 3.932}, "sites": [["Ho", "3f", 0.4057, 0, 0], ["Ir", "1a", 0, 0, 0], ["Ir", "2d", "1/3", "2/3", 0.5], ["In", "3g", 0.7432, 0, 0.5]], "relaxed_in": "r²SCAN", "starting_structure": "a calculated one from the Materials Project"}, "values": {"mean_charges_e": {"Ho": 1.61, "Ir": -1.81, "In": 0.2}, "charges_of_unlike_sites_e": {"Ir1": -1.7, "Ir2": -1.87}, "mean_basin_volumes_Å3": {"Ho": 16.0, "Ir": 27.0, "In": 19.8}}, "ground_state": {"method": "r²SCAN", "program": "our DFT code", "energy_above_hull_meV_per_atom": 0, "magnetic_order_without_4f_moments": "none"}, "run_times": {"this_property": ["Our DFT code, r²SCAN single point with Bader charges (9 atoms, 637 k-points): 28 s on 4 vCPUs (AMD EPYC)."]}}